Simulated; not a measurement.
{"formula": "AlAsSe3", "space_group": "C2/m", "property": "Bader charges", "method": {"name": "r²SCAN+rVV10, with Bader's analysis of the density", "program": "our DFT code", "known_error": "In our tests on over 100 crystals, our DFT code's and VASP's mean charges of an element differed by 0.01 e in the median, and by about 0.3 e at most, in perchlorates, where our DFT code's match a calculation with all the electrons."}, "notes": ["Sites are numbered by element in the order of the structure's list, and are given only where an element's atoms differ by 0.05 e or more.", "A Bader charge is not an oxidation state: in a salt it's usually smaller, and in an alloy it also counts how the atoms share the space.", "Our own script averages the atoms' charges, and gives any maximum of the density on a bond between two like atoms of a non-metal or metalloid to those atoms."], "caution": "The crystal's structure or ground state is in some doubt; see the notes after the results.", "values": {"mean_charges_e": {"Al": 2.22, "As": 0.5, "Se": -0.91}, "charges_of_unlike_sites_e": {"Se1": -0.29, "Se2": -1.47, "Se3": -0.96}, "mean_basin_volumes_Å3": {"Al": 6.1, "As": 25.2, "Se": 33.6}}, "structure": {"cell": {"a": 17.169, "b": 3.52, "c": 10.096, "beta": 119.74}, "sites": [["Al", "4i", 0.1634, 0, 0.4056], ["As", "4i", 0.4473, 0, 0.2508], ["Se", "4i", 0.1409, 0, 0.9237], ["Se", "4i", 0.3017, 0, 0.3954], ["Se", "4i", 0.4249, 0, 0.7931]], "relaxed_in": "r²SCAN+rVV10", "starting_structure": "a calculated one from the Alexandria database"}, "ground_state": {"method": "r²SCAN+rVV10", "program": "our DFT code", "energy_above_hull_meV_per_atom": 82, "magnetic_order": "none"}, "notes_on_the_results": {"notes": ["The remaining notes are on the crystal's structure and ground state.", "At its size, the gap in r²SCAN+rVV10 is typically 20 to 40% too narrow, by our tests, and can be under half the real one."]}, "run_times": {"this_property": ["Our DFT code, r²SCAN+rVV10 single point with Bader charges (10 atoms, 144 k-points): 38 s on 4 vCPUs (AMD EPYC)."]}}